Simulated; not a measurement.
{"formula": "CaRh2In5", "space_group": "Immm", "property": "optical response and colour of a metal", "method": {"name": "r²SCAN", "program": "dft", "known_error": "In our tests on 21 metals, its reflectance near 633 nm missed the measured one by 4 percentage points in the median, but by 19 to 28 in copper, TiN and AuAl₂, and in an earlier test by 38 in VN."}, "notes": ["The spectrum is that of independent particles, without local fields or spin–orbit coupling. The free electrons' damping isn't calculated, but taken as 0.1 eV. The transitions between bands are smeared by 0.1 eV, and their lifetimes, which would smooth peaks and dips, are left out.", "A reflectance is a flat surface's at normal incidence, and the colour is that of its mirror reflection in daylight. They and ε are means over polarisations. The film is free-standing and has that mean ε, and the sunlight is AM1.5G. The sphere is far smaller than the wavelength, and a value for a range is a mean over photon energy. The dip is the lowest clear local minimum from 390 to 750 nm, and its place is only rough.", "The lowest plasmon is taken as the first energy at which ε₁ rises through zero with an ε₂ under 2, or under 5 if that zero is sharp. The strongest peak of energy loss can lie far higher. Over 8 eV ε₁ often grazes zero, so the plasmon can be many eV wide, and another zero could have counted. Its energy hasn't been tested against measurement."], "structure": {"cell": {"a": 4.099, "b": 7.936, "c": 11.068}, "sites": [["Ca", "2a", 0, 0, 0], ["Rh", "4j", 0.5, 0, 0.2641], ["In", "2d", 0.5, 0, 0.5], ["In", "8l", 0, 0.2056, 0.3507]], "relaxed_in": "r²SCAN", "starting_structure": "a calculated one from the Alexandria database"}, "values": {"unscreened_plasma_energy_of_free_electrons_eV": 4.31, "least_unscreened_plasma_energy_over_polarisations_eV": 3.77, "polarisation_of_plasmon_and_onset": "along a", "lowest_plasmon_eV": 12.19, "interband_onset_eV": null, "reflectance_percent": {"450 nm": 47, "550 nm": 61, "633 nm": 63, "650 nm": 63}, "permittivity_at_633_nm": {"ε1": -7.8, "ε2": 19}, "dip_in_reflectance": {"wavelength_nm": 410, "reflectance_percent": 43}, "interband_ε2": {"0.5 eV": 63, "0.75 eV": 50, "1 eV": 40, "1.25 eV": 27, "1.5 eV": 22, "2 eV": 18, "3 eV": 10, "5 eV": 6.9}, "plasmonic_quality_−ε1/ε2_at_633_nm": 0.4, "colour_CIELAB": {"L*": 82, "a*": -1, "b*": 13, "C*": 13}, "sunlight_absorbed_by_an_opaque_piece_percent": 38, "daylight_through_a_10_nm_film_percent": 29, "width_of_hyperbolic_range_eV": 0.0, "absorption_of_a_small_sphere_in_water_um2_per_um3": {"400 to 700 nm": 21, "700 to 1350 nm": 5.2}, "mean_interband_ε2_from_800_to_2500_nm": 40}, "ground_state": {"method": "r²SCAN", "program": "dft", "energy_above_hull_meV_per_atom": 78, "magnetic_order": "none"}, "notes_on_the_results": {"notes": ["The free electrons' plasma energy is 4.31 eV (5.0 along a, 3.8 along b and 4.1 along c). The plasmon is given for light polarised along a, where the crystal conducts best. That polarisation's ε₁ first rises through zero at 2.88 eV, but with an ε₂ of 8.9 that is too damped to count as a plasmon. The lowest zero that is sharp, or has little loss, is the plasmon at 12.19 eV.", "For light polarised along a, the ε₂ of the transitions between bands is already over 1 at 0.3 eV, the lowest energy that is looked at, so no onset is given. A clear window, in which it stays under 1 just above the plasmon, is looked for only where the plasmon lies under 5 eV.", "At 633 nm, by axis, ε is −8.5 + 19i along a, −13 + 17i along b and −1.8 + 22i along c. Depending on the polarisation, it reflects 63% along a, 69% along b and 57% along c, a contrast of 12 points.", "The absorption of a small sphere of it in water has no strong, clear peak between 0.5 and 5 eV, but rises to 72 μm² per μm³ by 5 eV. The sphere's plasmon needs ε₁ near −3.5 and a small ε₂.", "From 1.34 eV to 1.85 eV, ε₁ is negative for one polarisation and positive for another, and that is the widest of several such stretches. But to count as hyperbolic it has to be larger in size than ε₂ in both, and no such range is 0.05 eV wide. Within that stretch it comes nearest at 1.64 eV, where ε is −6.1 + 22i along a, −14 + 23i along b and 4.4 + 21i along c."]}, "run_times": {"this_property": ["r²SCAN single point with independent-particle optics (8 atoms, 384 k-points, 96-point k-mesh for the optics, 123 bands, k·p interpolation between the k-points): 50 s on 4 vCPUs (AMD EPYC)."]}}